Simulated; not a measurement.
{"material": "amorphous Zr₇₄Mo₂₆", "family": "amorphous metals", "design": {"base": "Zr", "second": "Mo", "second_percent": 26, "third": null, "third_percent": 0, "fourth": null, "fourth_percent": 0}, "nominal_atomic_percent": {"Mo": 26.0, "Zr": 74.0}, "method": "The learned potential PET-MAD-S 1.6 cooled 6 melts of about 100 atoms (starting temperature 1800 to 2100 K) at 15 to 49 K/ps, with its pressure corrected to DFT's, to 45% of their starting temperature, and then to 300 K in a few ps. r²SCAN then relaxed each glass's atoms and volume at 0 K. So fast a quench leaves more disorder than a real glass has, and the composition may really crystallise or unmix. VASP then calculated the cells in r²SCAN at one k-point, without spin. A cell counts as relaxed if no force is over 0.15 eV/Å. For the moduli, our DFT code relaxed the atoms of each cell further, to a tolerance of 0.01 eV/Å, in r²SCAN at one k-point, at VASP's volume and with spin treated as in VASP. In the cells that gave moduli, atoms moved by up to 0.29 Å, so some of the moduli are of a slightly different structure from the other values'. Our DFT code then relaxed the atoms again under each of six strains, at ±1%. A cell gives no moduli if an atom then moves by over 0.15 Å. The cells that stay elastic may be stiffer than the others. One k-point is coarse for a metal, so a finer mesh could move the moduli either way. The moduli are Voigt's averages, an upper bound. Neighbours are counted within the mean of their solid-angle shells, and their means are over the atoms. The mean bond length averages each kind of bond's median. The formation energy is from the elements' crystals and molecules, whose runs had their own cutoff and k-meshes, with no correction.", "check_against_measurements": {"summary": "Against measurements on amorphous metals, this method's mean error, and its root-mean-square error in a change, were: density 3% high and 9% (31 cases); Young's modulus 9% low and 17% (58 cases, and 2 with no value). Over amorphous materials of all sorts, they were 1% high and 2% for 50 bond lengths, and 1% high and 13% for 53 coordination numbers. No formation energy or thermal conductivity was compared. Magnetisations were compared almost only for alloys rich in Fe, Co and Ni. The spins start parallel, so a dilute alloy can keep a moment here and really be no ferromagnet, as Co₄₅Y₅₅ did, with 0.12 T. Moduli for which DFT relaxed the atoms under strain, as here, weren't compared with measurements. In those that were, a learned potential proposed how the atoms shift, which relaxes them less fully, and so gives stiffer values. So this record's method is probably further below measured moduli, on average, than that comparison shows.", "properties": {"density": {"bar": "missed, with an error in a change of 9%, against a bar of 5.5% and 80% for predicting no change", "least_change_taken_as_resolved": "10%"}, "Young's modulus": {"bar": "unchecked", "least_change_taken_as_resolved": "22%"}}}, "density_g_per_cm3": {"mean": 7.235, "standard_error": 0.007, "cells": 6}, "youngs_modulus_gpa": {"mean": 56.131, "standard_error": 2.649, "cells": 4}, "mean_coordination": {"mean": 12.563, "standard_error": 0.036, "cells": 6}, "mean_bond_length_angstrom": {"mean": 3.129, "standard_error": 0.002, "cells": 6}, "formation_energy_ev_per_atom": {"mean": 0.134, "standard_error": 0.003, "cells": 6}, "reuss_lower_bound_on_youngs_modulus_gpa": 51.283, "neighbours": {"Mo": {"Mo": {"number": 1.859, "median_distance_angstrom": 2.747}, "Zr": {"number": 9.487, "median_distance_angstrom": 3.01}}, "Zr": {"Mo": {"number": 3.333, "median_distance_angstrom": 3.01}, "Zr": {"number": 9.658, "median_distance_angstrom": 3.238}}}, "notes_on_the_results": {"remarks": ["2 of the 6 melts showed Bragg peaks at first, and ended amorphous only when cooled again, faster.", "Cell 1 gave no elastic constants. An atom moved by over 0.15 Å under a strain of 1%, which doesn't count as elastic.", "Cell 5 gave no elastic constants. An atom moved by over 0.15 Å under a strain of 1%, which doesn't count as elastic."]}, "run_times": ["tight r²SCAN relaxation in our DFT code, 6 runs (100 atoms): 33 to 126 s each on 16 vCPUs (AMD EPYC).", "r²SCAN relaxations in our DFT code at a strain of each sign, 31 runs (100 atoms): 78 to 238 s each on 16 vCPUs (AMD EPYC, Intel Xeon)."]}